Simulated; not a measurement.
{"defect": "a vacancy of O", "place": "5.1 Å into the amorphous HfO₂ from interface 2, monolayer WS₂ over amorphous HfO₂", "stack": "amorphous HfO₂ on monolayer WS₂", "series": ["the O vacancy in a stack of amorphous HfO₂ on monolayer WS₂, by its depth at interface 2, monolayer WS₂ over amorphous HfO₂"], "model": "The clean cell has 198 atoms and is 12.7 × 11.0 Å in the plane. It repeats 6 Å of monolayer WS₂ and 13 Å of amorphous HfO₂, with no vacuum. The periodic stack alternates unstrained monolayer WS₂ with amorphous HfO₂, whose outermost O atoms are 11 Å apart, across van der Waals gaps. One S atom has a weak bond of 2.9 Å to an exposed Hf. The oxide's faces have 2.9 hydroxyl groups per nm². The oxide was melted and quenched alone, between flat walls, on the learned potential NEP89, and then annealed on the learned potential PET-MAD, while a restraint kept the film from polarising along the normal. This one was chosen from 8 that r²SCAN+rVV10 relaxed, by their energies, gaps, built-in fields and odd coordinations. It was made with Mo, of which W then replaced all. r²SCAN+rVV10 aged it by keeping whichever of 294 local disturbances lowered it without ordering the glass further, and relaxed its atoms and its period. It is one model of many possible local structures.", "method": "Plane-wave PAW DFT in our DFT code, with waves that fade out about a cutoff of 510 eV and end at 561, the one k-point (¼, ¼, ¼) and 0.01 eV of Gaussian smearing. The meta-GGA r²SCAN and the screened hybrid HSE06 each relaxed all the atoms, at a fixed lattice. In this stack r²SCAN has rVV10 and HSE06 has D3(BJ), and the others have no dispersion. In the model that corrects for periodic images, the sheet has its bulk crystal's permittivities over one layer's spacing, and a further 0.6 Å of vacuum, with smoothed edges, parts it from the insulator on each side. That width was fitted to the far atoms' potentials in 58 charged states of such stacks with glasses, and in five with h-BN. The learned potential PET-MAD, which knows no charge, relaxed 34 starts near this site and proposed 2 forms. Rough neutral single points, and then the relaxed states' orbitals, suggested which charges could be stable with the Fermi level between about -1.3 and 3.7 eV on HSE06's scale below. No charge past ±4 was tried, nor past ±2 in a cell that differs from the clean one only by an O atom or an added H. r²SCAN relaxed the likeliest forms, and some that were built by rule, with the charge +2, +1 or 0. In each charge that it held, it also relaxed any new form among the lowest two that another learned potential found from those forms and 32 or more distortions. That search had two rounds, whose starts and forms are counted together, repeats included. The second had more and other distortions, and handed up to twice as many forms to r²SCAN. HSE06 relaxed the lowest of them and further starts, with the charge +2, +1 or 0. Each charge's lowest state was then solved again, in every functional, with a free spin and a search for lower electronic states. A charge counts only if it stays at the defect. Its periodic images are removed by this study's own solution of Komsa and Pasquarello's model, with a Gaussian charge and a fitted dipole between layers of calculated permittivity, lined up at the far atoms. As a check, HSE06 relaxed each state again in a cell of twice the area, without that search. A layer's band edges are calculated apart, in the same functional on a k-mesh, and lined up by the potential at its inner atoms. They are the bulk material's, and lack a thin layer's confinement, though a monolayer's are those of the lone sheet. A crystal's have r²SCAN's shift from spin–orbit coupling, which nothing else has, and a glass's lie in the tails of its bands. No energy has vibrations or temperature.", "known_errors": "Against 10 measured levels of dangling bonds at Si and SiC under SiO₂, HSE06 was 0.58 eV off on average (28% of the gap). That failed our check, as it did no better between like cases than predicting no change. On Si its +1/0 levels were on average 0.31 eV too low (28%), and its 0/−1 levels 0.13 eV too high (12%). On SiC those of a C adatom over a second-layer C, which may not be the measured centre, were 2.01 eV too high (62%). Against 46 measured levels of main-group defects in bulk crystals, placed in the middle of such stacks' channels, HSE06 gave a value for 43, and was 0.13 eV off on average (7% of the gap). That missed our marks, but beat predicting no change between like cases. Against 24 measured levels of transition metals placed likewise, HSE06 was 0.18 eV off on average (13% of the gap). That passed our check. Against 9 measured levels in insulators, which are less surely assigned, HSE06 gave a value for 7, and was 0.54 eV off on average (8% of the insulator's calculated gap), mostly too low. That missed our marks, but beat predicting no change between like cases. Against 36 measured valence offsets at insulators, HSE06 was 0.73 eV off on average (36% of their size), mostly too low. That missed our marks, but beat predicting no change between like cases. HSE06's isotropic hyperfine couplings were a median of 22% from 9 measured ones. That missed our marks, but beat predicting no change between like cases. A 4×4 k-mesh moved r²SCAN's formation energies of seven defects by up to 0.03 eV (about 1%) in a stack on Si that is 12 Å wide, and a Si vacancy's by 0.18 eV (about 5%) in one of 11 Å. The search for forms had one round unless the method says two, and it can miss a lower one, above all in a glass. After one round, a harder search put some charge over 0.1 eV lower in r²SCAN in 18 of 70 random defects, by 0.55 eV on average (19% of those formation energies) and up to 1.3. After two, a third round did so in 8 of 50 others, by 0.47 eV on average (23% of those formation energies) and up to 1.0. A state with fewer than two unpaired electrons had our DFT code's light search for lower electronic states, and its standard one lowered none of 180 such states. In 139 defects, VASP's r²SCAN levels on the same structures differed by 0.02 eV on average (0.8% of the first layer's HSE06 gap).", "notes": ["In HSE06's charge +2 every held start rebonded, so that the defect left the site at which it was made, or spread into the glass. A level to a charge that stayed includes that rearrangement, which needn't be undone when the carrier returns.", "A cell of twice the area moves HSE06's energy of charge +2 by -0.16 eV, so the values aren't converged to better than that.", "No vacancy was annealed. An ionic glass can close up around an ionised one, so charge +2 may reach lower forms, which would raise its levels. In two bulk cells of amorphous IGZO, anneals gained 0.5 to 0.9 eV, though much of that may have been the glass's own ageing.", "The defect may have further levels in its own layer's wider gap, since a charge whose orbital lies in the bands of monolayer WS₂ can't be kept on it here.", "A level within about 1 eV of an edge of amorphous HfO₂ may be that of a carrier which the glass traps by itself, beside the defect.", "At a level outside the gap of monolayer WS₂, one of the two charges would in time give its carrier to those bands. It stays at the defect here, since this thin cell's gap is wider or its own atoms hold it."], "conventions": "Edges, levels and orbitals count from each functional's own valence edge of monolayer WS₂, where that layer comes nearest to the defect. A formation energy has the Fermi level there, and exchanges atoms with O₂ molecules. Atoms keep their numbers in the clean stack. The near atoms' places count from the defect's centre, with z across the layers. Each is at its periodic image nearest that, so a bond may cross the cell's edge. An IAO charge is an atom's charge in our DFT code's intrinsic atomic orbitals. A distortion leaves out any shift of the whole sheet against the film.", "the_site_in_the_clean_stack_in_HSE06": {"atoms": [{"atom": "O164", "bonds_angstrom": ["Hf 2.045", "Hf 2.090", "Hf 2.096"], "bond_angles_degrees": [108.7, 119.9, 123.7], "iao_charge": -0.78}], "distances_between_its_neighbours_angstrom": [3.4, 3.58, 3.65]}, "band_edges_eV": {"HSE06": {"monolayer WS₂": {"valence": 0.0, "conduction": 2.07}, "amorphous HfO₂": {"valence": -1.31, "conduction": 4.24}}, "HISS": {"monolayer WS₂": {"valence": 0.0, "conduction": 2.15}, "amorphous HfO₂": {"valence": -1.75, "conduction": 4.6}}, "TASK": {"monolayer WS₂": {"valence": 0.0, "conduction": 1.78}, "amorphous HfO₂": {"valence": -0.75, "conduction": 4.57}}, "r²SCAN": {"monolayer WS₂": {"valence": 0.0, "conduction": 1.71}, "amorphous HfO₂": {"valence": -0.83, "conduction": 3.58}}}, "lowest held charges as the Fermi level rises through the gap of monolayer WS₂": {"HSE06": ["+2"], "HISS": ["+2"], "TASK": ["+2"], "r²SCAN": ["+2"]}, "charge_transition_levels": [{"charges": "+2/+1", "eV": {"HSE06": 5.2, "HISS": 5.49, "TASK": 5.47, "r²SCAN": 4.73}, "against monolayer WS₂": {"over the conduction edge": ["HSE06", "HISS", "TASK", "r²SCAN"]}, "in_HSE06": {"both_charges_can_be_the_lowest": false, "mass_weighted_distortion_angstrom_root_u": 17.8, "note": "The two charges differ in their bonds, so the distortion and any relaxation energy include that rebonding, which may have a barrier.", "from the edges of monolayer WS₂, eV": {"over_valence": 5.2, "under_conduction": -3.13}, "from the edges of amorphous HfO₂, eV": {"over_valence": 6.51, "under_conduction": -0.96}, "at the fixed atoms of charge +1": {"vertical_level_eV": 0.54}, "eV in a cell of twice the area": 5.36}}, {"charges": "+2/0", "eV": {"HSE06": 3.77, "HISS": 4.0, "TASK": 3.95, "r²SCAN": 3.4}, "against monolayer WS₂": {"over the conduction edge": ["HSE06", "HISS", "TASK", "r²SCAN"]}, "in_HSE06": {"both_charges_can_be_the_lowest": true, "mass_weighted_distortion_angstrom_root_u": 17.8, "note": "The two charges differ in their bonds, so the distortion and any relaxation energy include that rebonding, which may have a barrier.", "from the edges of monolayer WS₂, eV": {"over_valence": 3.77, "under_conduction": -1.71}, "from the edges of amorphous HfO₂, eV": {"over_valence": 5.09, "under_conduction": 0.47}, "eV in a cell of twice the area": 3.85}}, {"charges": "+1/0", "eV": {"HSE06": 2.35, "HISS": 2.51, "TASK": 2.43, "r²SCAN": 2.08}, "against monolayer WS₂": {"over the conduction edge": ["HSE06", "HISS", "TASK", "r²SCAN"]}, "in_HSE06": {"both_charges_can_be_the_lowest": false, "mass_weighted_distortion_angstrom_root_u": 4.3, "from the edges of monolayer WS₂, eV": {"over_valence": 2.35, "under_conduction": -0.28}, "from the edges of amorphous HfO₂, eV": {"over_valence": 3.66, "under_conduction": 1.89}, "at the fixed atoms of charge 0": {"vertical_level_eV": 1.36, "relaxation_energy_eV": 0.99}, "eV in a cell of twice the area": 2.34}}], "charge_states": [{"charge": "+2", "formation_energy_eV": {"HSE06": -0.71, "HISS": -0.98, "r²SCAN": 0.24}, "in_HSE06": {"net_spin_moment_mu_B": 0, "atoms": [{"atom": "Hf55", "bonds_angstrom": {"O117": 2.0, "O106": 2.029, "O145": 2.07, "O171": 2.077, "O119": 2.08, "O135": 2.291, "O147": 2.383}, "iao_charge": 1.48, "iao_charge_in_the_clean_stack": 1.47}, {"atom": "Hf80", "bonds_angstrom": {"O187": 2.029, "O117": 2.09, "O112": 2.146, "O182": 2.228, "O188": 2.247, "O142": 2.259, "O163": 2.302, "O147": 2.784}, "iao_charge": 1.59, "iao_charge_in_the_clean_stack": 1.58}, {"atom": "Hf64", "bonds_angstrom": {"O103": 1.975, "O188": 2.043, "O117": 2.069, "O122": 2.079, "O153": 2.129, "O184": 2.242}, "iao_charge": 1.58, "iao_charge_in_the_clean_stack": 1.58}, {"atom": "Hf49", "bonds_angstrom": {"O131": 2.013, "O152": 2.058, "O96": 2.116, "O115": 2.119, "O109": 2.166, "O134": 2.186}, "iao_charge": 1.6, "iao_charge_in_the_clean_stack": 1.61}, {"atom": "O189", "bonds_angstrom": {"H196": 0.963, "Hf81": 2.076, "Hf82": 2.135}, "bond_angles_degrees": [102.6, 126.9, 130.3], "iao_charge": -0.77, "iao_charge_in_the_clean_stack": -0.79}, {"atom": "Hf61", "bonds_angstrom": {"O177": 2.015, "O123": 2.05, "O182": 2.093, "O163": 2.096, "O165": 2.11, "O175": 2.135}, "iao_charge": 1.5, "iao_charge_in_the_clean_stack": 1.5}, {"atom": "O147", "bonds_angstrom": {"Hf76": 1.947, "Hf65": 2.203, "Hf55": 2.383, "Hf80": 2.784}, "bond_angles_degrees": [83.5, 98.0, 100.1, 105.2, 121.6, 133.7], "iao_charge": -0.79, "iao_charge_in_the_clean_stack": -0.76}, {"atom": "Hf65", "bonds_angstrom": {"O171": 2.03, "O174": 2.09, "O123": 2.159, "O147": 2.203, "O107": 2.208, "O151": 2.241, "O186": 2.297, "O182": 2.347}, "iao_charge": 1.54, "iao_charge_in_the_clean_stack": 1.53}], "distances_across_the_defect_angstrom": {"Hf80–Hf64": 3.41, "Hf55–Hf80": 3.45, "Hf55–Hf64": 3.68}, "new_bonds_angstrom": {"Hf55–O147": 2.38, "Hf64–O117": 2.07, "Hf65–O147": 2.2, "Hf80–O117": 2.09}, "broken_bonds_angstrom": {"Hf49–O189": 3.34, "Hf61–O147": 3.44, "Hf65–O117": 4.3, "Hf76–O117": 3.77, "Hf81–O147": 3.9, "Hf82–O136": 3.61}, "largest_move_of_a_host_atom_angstrom": {"within 5 Å": 2.94, "beyond": 0.5}, "included_correction_for_periodic_images_eV": 0.19, "near_atoms_angstrom": {"O117": [0.09, 0.12, -0.1], "Hf80": [-1.04, -1.6, -0.47], "Hf55": [2.07, -0.12, -0.2], "Hf64": [-1.04, 1.81, -0.47], "O188": [-2.26, 0.23, -0.91], "O142": [-1.86, -0.87, 1.51], "O147": [1.37, -2.15, 0.82], "O187": [-0.55, -1.29, -2.41], "O119": [2.23, 1.93, 0.13], "O135": [2.14, 0.08, 2.08], "O171": [2.02, -1.74, -1.5], "O103": [-2.06, 2.05, 1.21], "O146": [-0.16, 1.48, 2.86], "O153": [-0.19, 2.19, -2.38], "O184": [0.25, 3.15, 0.79], "O145": [2.51, 0.63, -2.09], "Hf66": [1.72, 2.12, 2.15], "Hf82": [-2.03, 0.76, 2.75], "O182": [-0.04, -3.52, -1.02], "Hf76": [1.59, -1.86, 2.74], "O112": [-2.85, -2.2, -1.44], "O163": [-1.89, -3.33, 0.78], "O106": [3.95, -0.64, 0.35], "O122": [-2.43, 3.13, -1.29], "Hf81": [-2.02, -2.53, 2.73], "Hf65": [2.27, -3.55, -0.62], "O189": [-2.57, -0.93, 3.93], "Hf61": [-0.6, -4.94, 0.4], "O131": [-4.15, 0.86, 2.67], "O175": [0.11, 4.89, -1.25], "O177": [-2.0, 4.65, 0.84], "O134": [-5.01, -1.27, -0.14], "O123": [1.42, -5.03, 0.71], "O96": [-4.24, -2.52, 2.01], "O174": [2.01, -4.26, -2.57], "O151": [3.95, -3.65, 0.86], "O107": [4.27, -3.14, -1.47], "Hf49": [-5.24, -0.66, 1.95], "H196": [-2.91, -0.92, 4.83], "O165": [-0.36, -5.34, 2.46], "O115": [6.1, 0.73, 1.07], "O152": [5.74, -1.81, 1.81], "O186": [3.29, 5.39, -0.85], "O109": [6.1, -0.11, 3.56]}}, "change of HSE06's formation energy in a cell of twice the area, eV": -0.16}, {"charge": "+1", "formation_energy_eV": {"HSE06": 4.49, "HISS": 4.5, "r²SCAN": 4.97}, "in_HSE06": {"net_spin_moment_mu_B": 1, "atoms": [{"atom": "Hf55", "bonds_angstrom": {"O106": 1.983, "O171": 2.063, "O119": 2.069, "O145": 2.1, "O117": 2.133, "O135": 2.249}, "iao_charge": 1.32, "iao_charge_in_the_clean_stack": 1.47}, {"atom": "Hf80", "bonds_angstrom": {"O187": 2.032, "O112": 2.081, "O182": 2.113, "O142": 2.179, "O188": 2.278, "O163": 2.289}, "iao_charge": 1.41, "iao_charge_in_the_clean_stack": 1.58}, {"atom": "Hf64", "bonds_angstrom": {"O103": 1.946, "O122": 1.988, "O188": 2.029, "O153": 2.139, "O184": 2.189}, "iao_charge": 1.46, "iao_charge_in_the_clean_stack": 1.58}], "distances_across_the_defect_angstrom": {"Hf55–Hf80": 3.56, "Hf80–Hf64": 3.7, "Hf55–Hf64": 3.79}, "largest_move_of_a_host_atom_angstrom": {"within 5 Å": 0.23, "beyond": 0.18}, "hirshfeld_spins": {"Hf55": 0.28, "Hf80": 0.25, "Hf64": 0.17}, "hyperfine_couplings_MHz": [{"atom": "Hf55", "isotope": "Hf-177", "isotropic": 182.8, "principal_values": [165.6, 166.7, 216.2]}, {"atom": "Hf80", "isotope": "Hf-177", "isotropic": 137.3, "principal_values": [126.0, 128.3, 157.7]}, {"atom": "Hf64", "isotope": "Hf-177", "isotropic": 69.4, "principal_values": [59.3, 60.7, 88.1]}, {"atom": "O117", "isotope": "O-17", "isotropic": -15.2, "principal_values": [-24.1, -10.9, -10.7]}], "localised_orbitals": [{"eV": 0.95, "spin": "up", "filling": 1.0, "share_on_the_near_atoms": 0.87, "largest_shares": {"Hf55": 0.23, "Hf80": 0.19, "Hf64": 0.13, "O188": 0.06}}], "included_correction_for_periodic_images_eV": 0.06, "near_atoms_angstrom": {"Hf55": [2.06, -0.18, -0.2], "Hf80": [-1.12, -1.74, -0.48], "Hf64": [-1.07, 1.96, -0.45], "O188": [-2.07, 0.28, -0.98], "O142": [-2.07, -0.91, 1.29], "O117": [1.61, -2.03, 0.76], "O119": [1.99, 1.88, 0.07], "O187": [-0.54, -1.32, -2.38], "O135": [2.05, 0.06, 2.04], "O103": [-2.01, 1.93, 1.25], "O171": [2.0, -1.74, -1.54], "O146": [-0.16, 1.5, 2.85], "O153": [-0.2, 2.2, -2.39], "O145": [2.48, 0.61, -2.1], "O184": [0.2, 3.21, 0.83], "Hf82": [-1.95, 0.57, 2.78], "Hf66": [1.72, 2.09, 2.15], "O182": [-0.04, -3.5, -0.91], "O112": [-2.89, -2.16, -1.51], "O106": [3.95, -0.53, 0.27], "O163": [-2.21, -3.44, 0.6], "O122": [-2.43, 3.15, -1.27]}}, "change of HSE06's formation energy in a cell of twice the area, eV": 0.0}, {"charge": "0", "formation_energy_eV": {"HSE06": 6.84, "HISS": 7.02, "r²SCAN": 7.05}, "in_HSE06": {"net_spin_moment_mu_B": 0, "atoms": [{"atom": "Hf55", "bonds_angstrom": {"O106": 2.061, "O171": 2.069, "O119": 2.081, "O145": 2.106, "O117": 2.151, "O135": 2.267}, "iao_charge": 1.23, "iao_charge_in_the_clean_stack": 1.47}, {"atom": "Hf80", "bonds_angstrom": {"O187": 2.033, "O182": 2.155, "O112": 2.174, "O142": 2.231, "O188": 2.239, "O163": 2.37}, "iao_charge": 1.3, "iao_charge_in_the_clean_stack": 1.58}, {"atom": "Hf64", "bonds_angstrom": {"O103": 1.952, "O188": 2.022, "O122": 2.099, "O153": 2.144, "O184": 2.225}, "iao_charge": 1.36, "iao_charge_in_the_clean_stack": 1.58}], "distances_across_the_defect_angstrom": {"Hf55–Hf80": 3.44, "Hf80–Hf64": 3.45, "Hf55–Hf64": 3.56}, "largest_move_of_a_host_atom_angstrom": {"within 5 Å": 0.14, "beyond": 0.09}, "localised_orbitals": [{"eV": 1.69, "spin": "both", "filling": 1.0, "share_on_the_near_atoms": 0.87, "largest_shares": {"Hf55": 0.23, "Hf80": 0.22, "Hf64": 0.19, "O188": 0.04}}], "included_correction_for_periodic_images_eV": 0.0, "near_atoms_angstrom": {"Hf55": [1.99, -0.15, -0.2], "Hf80": [-1.09, -1.65, -0.48], "Hf64": [-0.97, 1.8, -0.42], "O188": [-2.15, 0.26, -1.0], "O142": [-2.21, -0.9, 1.3], "O119": [2.06, 1.91, 0.07], "O187": [-0.58, -1.32, -2.42], "O117": [1.77, -2.05, 0.79], "O135": [2.07, 0.08, 2.06], "O171": [1.96, -1.73, -1.54], "O103": [-1.99, 1.93, 1.24], "O153": [-0.18, 2.19, -2.37], "O146": [-0.15, 1.54, 2.89], "O145": [2.49, 0.62, -2.09], "O184": [0.22, 3.2, 0.83], "Hf82": [-1.94, 0.58, 2.76], "Hf66": [1.72, 2.11, 2.15], "O182": [-0.03, -3.47, -0.92], "O112": [-2.92, -2.16, -1.54], "O106": [3.97, -0.51, 0.27], "O122": [-2.4, 3.1, -1.24], "O163": [-2.22, -3.43, 0.59]}}, "change of HSE06's formation energy in a cell of twice the area, eV": 0.0}], "to_add_to_HSE06's_formation_energies_eV": {"with O from amorphous HfO₂ that is in equilibrium with the element Hf": -5.25}, "agreement_of_the_functionals": {"formation_energies_of_one_sign": "2 of 3"}, "run_times": ["r²SCAN relaxation in our DFT code, 5 runs (197 to 198 atoms): 143 to 887 s each on 16 vCPUs (AMD EPYC, Intel Xeon).", "search of the defect's forms with the learned potential PET-MAD, 2 runs (197 atoms): 510 to 512 s each on 16 vCPUs (AMD EPYC).", "r²SCAN single point with a search for lower states in our DFT code, 4 runs (197 to 198 atoms): 217 to 535 s each on 16 vCPUs (AMD EPYC, Intel Xeon).", "r²SCAN rough single points on the proposed forms in our DFT code (197 atoms): 70 s on 16 vCPUs (Intel Xeon 6975P-C).", "relaxations with a learned potential, and not DFT, 6 runs (197 atoms): 5 to 22 s each on one shared H100.", "HSE06 relaxation in our DFT code, 3 runs (197 to 198 atoms): 665 to 1,190 s each on 16 vCPUs (AMD EPYC).", "HSE06 single point with a search for lower states in our DFT code (198 atoms): 57 s on one H200.", "HSE06 relaxation in our DFT code (197 atoms): 1,815 s on 32 vCPUs (Intel Xeon).", "HSE06 single point with a search for lower states in our DFT code, 5 runs (197 atoms): 46 to 58 s each on one H100.", "HISS single point with a search for lower states in our DFT code, 4 runs (197 to 198 atoms): 66 to 91 s each on one H100.", "TASK single point with a search for lower states in our DFT code, 3 runs (197 atoms): 18 to 31 s each on one H100.", "TASK single point with a search for lower states in our DFT code (198 atoms): 602 s on 16 vCPUs (AMD EPYC).", "r²SCAN relaxation in our DFT code (198 atoms): 26 s on one H100.", "HSE06 relaxation in our DFT code (396 atoms): 54 s on one H200.", "HSE06 relaxation in our DFT code, 3 runs (395 atoms): 60 to 119 s each on one H100."]}